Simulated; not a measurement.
{"formula": "CsMoP2O7", "space_group": "P2_1/c", "property": "altermagnetism and spin splitting", "method": {"name": "r²SCAN+U (U = 2.7 eV on Mo)", "program": "dft", "known_error": "Its classing of a given order agreed with a second analysis for all 137 antiferromagnets in our tests, so it is as sure as the calculated order and structure."}, "notes": ["The remaining notes are on the crystal's structure and ground state.", "The gap in r²SCAN+U may be too narrow, but a U on Mo or W can also open a gap in a crystal that is really a metal.", "r²SCAN+U can choose the wrong magnetic order, or give one to a crystal that really has none."], "structure": {"cell": {"a": 7.749, "b": 10.435, "c": 8.549, "beta": 104.76}, "sites": [["Cs", "4e", 0.1955, 0.1923, 0.0483], ["Mo", "4e", 0.2378, 0.6008, 0.2581], ["P", "4e", 0.1293, 0.5977, 0.8284], ["P", "4e", 0.4284, 0.6306, 0.6864], ["O", "4e", 0.0035, 0.0036, 0.7723], ["O", "4e", 0.0853, 0.7324, 0.7598], ["O", "4e", 0.144, 0.5895, 0.0062], ["O", "4e", 0.3217, 0.5594, 0.8022], ["O", "4e", 0.3229, 0.6028, 0.5155], ["O", "4e", 0.3858, 0.0734, 0.767], ["O", "4e", 0.4414, 0.7276, 0.2311]], "relaxed_in": "r²SCAN+U (U = 2.7 eV on Mo)", "starting_structure": "a calculated one from the Materials Project"}, "values": {"is_altermagnet": false, "largest_spin_moment_within_a_sphere_μB": 1.76, "best_other_order_less_best_altermagnet_meV_per_magnetic_atom": -0.6}, "ground_state": {"method": "r²SCAN+U", "program": "dft", "energy_above_hull_meV_per_atom": 0, "magnetic_order": "antiferromagnetic"}, "notes_on_the_results": {"notes": ["In the calculated order, spins are opposed in all of the Mo–Mo pairs at 5.29 Å and in all at 5.40 Å. The real crystal's pattern can be another.", "It isn't an altermagnet, since an inversion takes one spin's atoms to the other's, which makes the two spins' bands the same at every k-point. Of the orders that were searched, the best altermagnet lies 0.6 meV per Mo higher. That compares the best order of each sort on the structure and k-points of the search's rougher runs, and so leaves out what each gains by relaxing."]}}